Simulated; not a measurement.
{"formula": "GdScO3", "space_group": "Pnma", "property": "electric field gradients and quadrupole couplings", "method": {"name": "r²SCAN", "program": "dft", "known_error": "In our tests on 74 crystals, none a known magnet or with a U, 83 quadrupole couplings lay typically 10% from the measured ones, but small ones can be far off, and in four salts with nearly degenerate d orbitals Fe's Mössbauer splittings were mostly 1.6 to 3 times too large."}, "notes": ["The gradients are for atoms at rest. Vzz is the tensor's principal value of largest size. A coupling is the size of eQVzz/h, for the isotope's tabulated quadrupole moment Q (Stone, IAEA, INDC(NDS)-0833, 2021). A site's number counts its element's sites in the structure's order.", "Spin–orbit coupling is left out, which can move the gradients at and beside Gd. In our tests it moved some heavy elements' by next to nothing, and Bi's in Bi₂Se₃ by over half.", "The gradient at Gd is less sure than the known error says: in our tests on three metals, Gd's was 0.4 to 1.6 times the measured one.", "The gradients are those of the magnetic state, whose order, uneven filling of the orbitals or slight distortion can give a site a gradient or an asymmetry that the structure's symmetry forbids. Where it makes a site's atoms differ, the largest is given. An NQR line leaves out the hyperfine field of that order, which would split it.", "The remaining notes are on the crystal's structure and ground state.", "The gap in r²SCAN is typically 20 to 30% too narrow, by our tests.", "r²SCAN can choose the wrong magnetic order, or give one to a crystal that really has none."], "caution": "Some of these results are doubtful; see the notes after them.", "values": {"sites": {"Gd": {"Vzz_1e21_V_per_m2": -17.5, "asymmetry": 0.62, "isotope": "155Gd", "quadrupole_coupling_size_MHz": 538, "highest_NQR_line_MHz": 286}, "Sc": {"Vzz_1e21_V_per_m2": -1.17, "asymmetry": 0.95, "Vzz_axis": "at 13° to its shortest bond (to O)", "isotope": "45Sc", "quadrupole_coupling_size_MHz": 6.22, "highest_NQR_line_MHz": 1.2}, "O1": {"Vzz_1e21_V_per_m2": 0.69, "asymmetry": 0.79, "isotope": "17O", "quadrupole_coupling_size_MHz": 0.428, "highest_NQR_line_MHz": 0.117}, "O2": {"Vzz_1e21_V_per_m2": 2.2, "asymmetry": 0.38, "isotope": "17O", "quadrupole_coupling_size_MHz": 1.36, "highest_NQR_line_MHz": 0.399}}}, "structure": {"cell": {"a": 5.749, "b": 7.945, "c": 5.479}, "sites": [["Gd", "4c", 0.0605, 0.25, 0.4819], ["Sc", "4a", 0, 0, 0], ["O", "4c", 0.4497, 0.25, 0.6222], ["O", "8d", 0.1955, 0.5639, 0.6931]], "relaxed_in": "r²SCAN", "starting_structure": "a measured one from the Crystallography Open Database"}, "ground_state": {"method": "r²SCAN", "program": "dft", "energy_above_hull_meV_per_atom": 0, "magnetic_order": "antiferromagnetic"}, "notes_on_the_results": {"notes": ["Where the asymmetry is near 1, Vzz's sign and axis say little.", "The remaining notes are on the crystal's structure and ground state.", "Learned potentials relaxed some other structures of this formula and put them higher, and DFT didn't calculate them, so one may still be lower."]}, "run_times": {"this_property": ["r²SCAN single point with electric field gradients (20 atoms, 150 k-points, spin-polarised): 49 s on 16 vCPUs (Intel Xeon)."]}}